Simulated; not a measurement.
{"formula": "BiMnO4", "space_group": "P2/c", "property": "electric field gradients and quadrupole couplings", "method": {"name": "r²SCAN+U (U = 1.7 eV on Mn)", "program": "dft", "known_error": "In our tests on 74 crystals, none a known magnet or with a U, 83 quadrupole couplings lay typically 10% from the measured ones, but small ones can be far off, and in four salts with nearly degenerate d orbitals Fe's Mössbauer splittings were mostly 1.6 to 3 times too large."}, "notes": ["The gradients are for atoms at rest. Vzz is the tensor's principal value of largest size. A coupling is the size of eQVzz/h, for the isotope's tabulated quadrupole moment Q (Stone, IAEA, INDC(NDS)-0833, 2021, and for Bi arXiv:2503.19488). A site's number counts its element's sites in the structure's order. The gradients are calculated with harder PAW data than usual, which can change the gradients at elements other than Bi by about a tenth.", "Spin–orbit coupling is left out, which can move the gradients at and beside Bi. In our tests it moved some heavy elements' by next to nothing, and Bi's in Bi₂Se₃ by over half.", "The gradients are those of the magnetic state, whose order, uneven filling of the orbitals or slight distortion can give a site a gradient or an asymmetry that the structure's symmetry forbids. Where it makes a site's atoms differ, the largest is given. An NQR line leaves out the hyperfine field of that order, which would split it.", "The remaining notes are on the crystal's structure and ground state.", "In our tests on oxides, the gap in r²SCAN with a U missed measured ones by 0.5 eV on average, and was about as often too wide as too narrow.", "r²SCAN+U can choose the wrong magnetic order, or give one to a crystal that really has none."], "caution": "Some of these results are doubtful; see the notes after them.", "values": {"sites": {"Bi1": {"Vzz_1e21_V_per_m2": -18.6, "asymmetry": 0.13, "Vzz_axis": "along a", "isotope": "209Bi", "quadrupole_coupling_size_MHz": 190, "highest_NQR_line_MHz": 31.6}, "Bi2": {"Vzz_1e21_V_per_m2": 10.9, "asymmetry": 0.68, "Vzz_axis": "at 50° to its shortest bond (to O)", "isotope": "209Bi", "quadrupole_coupling_size_MHz": 111, "highest_NQR_line_MHz": 17.8}, "Mn1": {"Vzz_1e21_V_per_m2": -1.39, "asymmetry": 0.37, "isotope": "55Mn", "quadrupole_coupling_size_MHz": 11.1, "highest_NQR_line_MHz": 3.24}, "Mn2": {"Vzz_1e21_V_per_m2": -3.74, "asymmetry": 0.1, "isotope": "55Mn", "quadrupole_coupling_size_MHz": 29.8, "highest_NQR_line_MHz": 8.93}, "O1": {"Vzz_1e21_V_per_m2": -10.9, "asymmetry": 0.69, "isotope": "17O", "quadrupole_coupling_size_MHz": 6.73, "highest_NQR_line_MHz": 1.87}, "O2": {"Vzz_1e21_V_per_m2": -10.6, "asymmetry": 0.93, "isotope": "17O", "quadrupole_coupling_size_MHz": 6.54, "highest_NQR_line_MHz": 1.75}, "O3": {"Vzz_1e21_V_per_m2": -9.87, "asymmetry": 0.32, "isotope": "17O", "quadrupole_coupling_size_MHz": 6.11, "highest_NQR_line_MHz": 1.8}, "O4": {"Vzz_1e21_V_per_m2": -10.7, "asymmetry": 0.54, "isotope": "17O", "quadrupole_coupling_size_MHz": 6.63, "highest_NQR_line_MHz": 1.89}}}, "structure": {"cell": {"a": 5.718, "b": 8.538, "c": 6.815, "beta": 112.69}, "sites": [["Bi", "2e", 0, 0.1255, 0.25], ["Bi", "2f", 0.5, 0.3696, 0.25], ["Mn", "2e", 0, 0.7554, 0.25], ["Mn", "2f", 0.5, 0.7788, 0.25], ["O", "4g", 0.1338, 0.2524, 0.0506], ["O", "4g", 0.2119, 0.0805, 0.7283], ["O", "4g", 0.2767, 0.3723, 0.7696], ["O", "4g", 0.3603, 0.2174, 0.4498]], "relaxed_in": "r²SCAN+U (U = 1.7 eV on Mn)", "starting_structure": "a calculated one from the Alexandria database"}, "ground_state": {"method": "r²SCAN+U", "program": "dft", "energy_above_hull_meV_per_atom": 100, "magnetic_order": "antiferromagnetic"}, "notes_on_the_results": {"notes": ["By Löwdin's projections, Bi1's p orbital along the axis of Vzz holds 0.55 electrons, and the two across it 0.54 each on average; Bi2's p orbital along the axis of Vzz holds 0.49 electrons, and the two across it 0.52 each on average. These counts move charge from anions to cations, so they compare only between sites with like neighbours, and to about 0.03 electron. In our tests an imbalance of under 0.2 electron followed the gradient poorly.", "Where the asymmetry is near 1, Vzz's sign and axis say little.", "The remaining notes are on the crystal's structure and ground state.", "The crystal's relaxation began in space group C2/c with 12 atoms in the primitive cell, and didn't keep that symmetry.", "The ground state's band edges weren't searched for again with spin–orbit coupling, so its gap with that may be too wide."]}, "run_times": {"this_property": ["r²SCAN+U single point with electric field gradients (48 atoms, 192 k-points, spin-polarised, 800 eV cutoff): 11 min on 32 vCPUs (AMD EPYC).", "r²SCAN+U single point (48 atoms, 192 k-points, spin-polarised): 3.3 min on 32 vCPUs (AMD EPYC).", "Together these used 7.4 vCPU-hours."]}}